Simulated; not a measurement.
{"formula": "YSc2Sb", "space_group": "Cmcm", "property": "relaxed structure and formation energy", "method": {"name": "r²SCAN+rVV10", "program": "dft", "known_error": "On compounds with a large volume per atom in our tests, it missed measured formation enthalpies by 0.06 eV per atom and volumes by 1.7% on average. Its competing phases and elements may have used any of our builds. Put on one zero, their energies agreed within 0.13 meV per atom in nine of ten, but about one magnetic run in fifty ended in another state."}, "notes": ["A learned potential took the relaxation's first steps, and DFT finished it. No distortion of lower symmetry was looked for, except any that an order of spins or orbitals brings, so the crystal may be unstable against one.", "The values with spin–orbit coupling rest on a further run, with no atom moved and the spins started along c. All the others leave it out.", "The hull is built from a list of measured and predicted phases of these elements, in the same method. Most of those were relaxed by a learned potential and then loosely by DFT, which in a few left the potential's cell as it was.", "In our tests the cohesive energies of 22 transition metals missed by 0.4 eV per atom on average, and a compound carries its elements' errors in proportion.", "The states at the Fermi level are averaged over about 0.1 eV.", "The formation energy is relative to hcp Y (ferromagnetic in r²SCAN+rVV10, unlike the real metal; the moments lower that metal by about 40 meV per Y atom), hcp Sc (ferromagnetic in r²SCAN+rVV10, unlike the real metal; the moments lower that metal by about 40 meV per Sc atom) and rhombohedral Sb."], "caution": "Some of these results are doubtful; see the notes after them.", "values": {"formation_energy_eV_per_atom": -0.685, "energy_above_hull_meV_per_atom": 87, "cohesive_energy_eV_per_atom": 4.58, "band_gap_eV": 0.0, "states_at_fermi_level_per_eV_per_atom": 0.85, "unenhanced_sommerfeld_coefficient_mJ_per_K2_per_mol_of_atoms": 2.01, "density_g_per_cm3": 4.82, "volume_Å3_per_atom": 25.87, "magnetic_order": "antiferromagnetic", "kind_of_order_is_decided_in_this_method": false, "net_moment_μB_per_formula_unit": 0.0, "formation_energy_with_spin_orbit_eV_per_atom": -0.685, "band_gap_with_spin_orbit_eV": 0.0, "states_at_fermi_level_with_spin_orbit_per_eV_per_atom": 0.85, "dimensions_of_bonding": 3, "is_polar": false, "nearest_neighbours_Å": {"Sc–Sb": 2.94, "Y–Sb": 3.15}, "neighbours": {"Y": "3 Sb (2 at 3.15 and 1 at 3.38 Å) and 8 Sc (4 at 3.45 and 4 at 3.48 Å)", "Sc": "3 Sb (2 at 2.94 and 1 at 3.01 Å), 4 Sc (1 at 3.26, 2 at 3.44 and 1 at 3.54 Å) and 4 Y (2 at 3.45 and 2 at 3.48 Å)", "Sb": "6 Sc (4 at 2.94 and 2 at 3.01 Å) and 3 Y (2 at 3.15 and 1 at 3.38 Å)"}, "lowest_mixture_of_other_formulas": [{"formula": "YScSb", "space_group": "P4/nmm", "share_of_atoms": 0.75, "formation_energy_eV_per_atom": -1.03, "structure_is_by_analogy": true}, {"formula": "Sc", "share_of_atoms": 0.25}], "energy_above_that_mixture_meV_per_atom": 87}, "structure": {"cell": {"a": 4.063, "b": 11.573, "c": 8.802}, "sites": [["Y", "4c", 0, 0.0543, 0.25], ["Sc", "8f", 0, 0.3639, 0.0487], ["Sb", "4c", 0, 0.7626, 0.25]], "relaxed_in": "r²SCAN+rVV10", "before_relaxation": {"source": "a calculated one from the Alexandria database", "space_group": "Cmcm", "cell": {"a": 4.046, "b": 11.659, "c": 8.855}, "sites": [["Y", "4c", 0, 0.0525, 0.25], ["Sc", "8f", 0, 0.3633, 0.0476], ["Sb", "4c", 0, 0.7617, 0.25]]}}, "notes_on_the_results": {"notes": ["Another structure of this formula, one from Alexandria in space group Cmcm too but with its atoms arranged differently, lies 68 meV per atom below the crystal. That structure has a formation energy of −0.753 eV per atom and 25.4 Å³ per atom, and is listed with 8 atoms in its primitive cell. On its own mesh of k-points, that structure's gap is zero in r²SCAN+rVV10 (a full calculation may find another magnetic order, and a gap that differs by about 1 eV).", "The magnetic order is undecided, since the lowest states are too close to rank with confidence. DFT often gives a metal weak moments that the real one lacks, so this one's may not be real."]}, "run_times": {"relaxation_and_ground_state": ["The learned potential PET-MAD, first guess at the structure, which DFT may not use (8 atoms): 16 s on 4 vCPUs (AMD EPYC).", "r²SCAN+rVV10 single point, 2 runs (8 atoms): 16 s (240 k-points, light settings) and 20 s (48 k-points, spin-polarised) on 4 vCPUs (Intel Xeon).", "r²SCAN+rVV10 single point, 15 runs (spin-polarised): from 15 s (16 atoms, 150 k-points, light settings) to 2.2 min (32 atoms, 72 k-points, light settings) on 16 vCPUs, summing to 9.1 min.", "r²SCAN+rVV10 relaxation, 2 runs (spin-polarised, 5 steps): 24 s (8 atoms, 240 k-points) and 82 s (16 atoms, 120 k-points) on 16 vCPUs (Intel Xeon).", "r²SCAN+rVV10 single point, 3 runs (spin-polarised, light settings): from 84 s to 1.8 min (both of those: 16 atoms, 150 k-points) on 16 vCPUs (Intel Xeon), summing to 4.8 min.", "r²SCAN+rVV10 single point with band energies (16 atoms, 216 k-points, bands at 135 k-points, spin-polarised): 51 s on 16 vCPUs (Intel Xeon).", "r²SCAN+rVV10 single point with density of states (16 atoms, 48 k-points, 384-point k-mesh for the density of states, spin-polarised): 37 s on 16 vCPUs (Intel Xeon).", "r²SCAN+rVV10+SOC single point with density of states (16 atoms, 48 k-points, 384-point k-mesh for the density of states): 3.3 min on 16 vCPUs (Intel Xeon).", "Together these used 5.5 vCPU-hours."]}}